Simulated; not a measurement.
{"formula": "SbSeS5", "space_group": "P1", "property": "infrared spectrum", "method": {"name": "r²SCAN+rVV10, from the harmonic vibrations at Γ and the Born charges, with the response to a field in r²SCAN", "program": "dft", "known_error": "In our tests of r²SCAN on 200 measured infrared and Raman lines of 41 crystals, half of the frequencies were within 1.6% and nine in ten within 7%, soft ones worst, but no intensity was compared with a measurement."}, "notes": ["By symmetry, the optical modes are 39A, seen in both Raman and infrared spectra.", "Only a few kinds of bond are examined in naming a mode's motion, so it may also stretch others.", "The lines are at their harmonic, transverse frequencies. Stability away from Γ wasn't calculated. Intensities are areas, averaged over directions and for a mole of the formula as it's written. A relative one has the largest as 100. Only the main shares of the kinetic energy are given.", "The values leave out spin–orbit coupling.", "The remaining notes are on the crystal's structure and ground state.", "The gap in r²SCAN+rVV10 is typically 20 to 30% too narrow, by our tests."], "caution": "The crystal's structure or ground state is in some doubt; see the notes after the results.", "values": {"infrared_active_lines": 39, "strongest_line_cm-1": 289, "its_intensity_km_per_mol": 104, "total_intensity_km_per_mol": 643, "highest_polar_longitudinal_frequency_cm-1": 492, "lines": [{"frequency_cm-1": 27, "symmetry": "A", "relative_intensity": 0, "raman_active": true, "kinetic_energy": "S 51%, Se 33%, Sb 16%"}, {"frequency_cm-1": 39, "symmetry": "A", "relative_intensity": 0, "raman_active": true, "kinetic_energy": "S 44%, Sb 35%, Se 22%"}, {"frequency_cm-1": 43, "symmetry": "A", "relative_intensity": 4, "raman_active": true, "kinetic_energy": "Sb 57%, S 35%"}, {"frequency_cm-1": 45, "symmetry": "A", "relative_intensity": 0, "raman_active": true, "kinetic_energy": "S 55%, Se 23%, Sb 22%"}, {"frequency_cm-1": 61, "symmetry": "A", "relative_intensity": 3, "raman_active": true, "kinetic_energy": "S 58%, Sb 22%, Se 20%"}, {"frequency_cm-1": 65, "symmetry": "A", "relative_intensity": 0, "raman_active": true, "kinetic_energy": "S 51%, Sb 36%"}, {"frequency_cm-1": 77, "symmetry": "A", "relative_intensity": 2, "raman_active": true, "kinetic_energy": "S 74%, Se 16%"}, {"frequency_cm-1": 79, "symmetry": "A", "relative_intensity": 7, "raman_active": true, "kinetic_energy": "Se 42%, S 36%, Sb 22%"}, {"frequency_cm-1": 81, "symmetry": "A", "relative_intensity": 7, "raman_active": true, "kinetic_energy": "Se 49%, S 30%, Sb 21%"}, {"frequency_cm-1": 91, "symmetry": "A", "relative_intensity": 6, "raman_active": true, "kinetic_energy": "S 51%, Sb 36%"}, {"frequency_cm-1": 95, "symmetry": "A", "relative_intensity": 11, "raman_active": true, "kinetic_energy": "S 81%"}, {"frequency_cm-1": 109, "symmetry": "A", "relative_intensity": 8, "raman_active": true, "kinetic_energy": "S 73%, Se 18%"}, {"frequency_cm-1": 117, "symmetry": "A", "relative_intensity": 16, "raman_active": true, "kinetic_energy": "S 51%, Se 28%, Sb 22%"}, {"frequency_cm-1": 120, "symmetry": "A", "relative_intensity": 22, "raman_active": true, "kinetic_energy": "S 67%, Se 19%"}, {"frequency_cm-1": 126, "symmetry": "A", "relative_intensity": 6, "raman_active": true, "kinetic_energy": "S 60%, Sb 20%, Se 20%"}, {"frequency_cm-1": 134, "symmetry": "A", "relative_intensity": 1, "raman_active": true, "kinetic_energy": "S 57%, Se 38%"}, {"frequency_cm-1": 143, "symmetry": "A", "relative_intensity": 5, "raman_active": true, "kinetic_energy": "S 89%"}, {"frequency_cm-1": 146, "symmetry": "A", "relative_intensity": 20, "raman_active": true, "kinetic_energy": "S 87%"}, {"frequency_cm-1": 161, "symmetry": "A", "relative_intensity": 4, "raman_active": true, "kinetic_energy": "S 77%, Se 19%"}, {"frequency_cm-1": 173, "symmetry": "A", "relative_intensity": 17, "raman_active": true, "kinetic_energy": "S 88%"}, {"frequency_cm-1": 176, "symmetry": "A", "relative_intensity": 6, "raman_active": true, "kinetic_energy": "S 80%, Se 15%"}, {"frequency_cm-1": 205, "symmetry": "A", "relative_intensity": 23, "raman_active": true, "kinetic_energy": "S 82%"}, {"frequency_cm-1": 216, "symmetry": "A", "relative_intensity": 1, "raman_active": true, "kinetic_energy": "S 85%"}, {"frequency_cm-1": 267, "symmetry": "A", "relative_intensity": 71, "raman_active": true, "kinetic_energy": "S 92%"}, {"frequency_cm-1": 272, "symmetry": "A", "relative_intensity": 55, "raman_active": true, "kinetic_energy": "S 92%"}, {"frequency_cm-1": 286, "symmetry": "A", "relative_intensity": 18, "raman_active": true, "kinetic_energy": "S 79%"}, {"frequency_cm-1": 289, "symmetry": "A", "relative_intensity": 100, "raman_active": true, "kinetic_energy": "S 84%, Sb 15%"}, {"frequency_cm-1": 297, "symmetry": "A", "relative_intensity": 27, "raman_active": true, "kinetic_energy": "S 87%"}, {"frequency_cm-1": 313, "symmetry": "A", "relative_intensity": 31, "raman_active": true, "kinetic_energy": "S 79%"}, {"frequency_cm-1": 318, "symmetry": "A", "relative_intensity": 55, "raman_active": true, "kinetic_energy": "S 83%, Sb 17%"}, {"frequency_cm-1": 327, "symmetry": "A", "relative_intensity": 3, "raman_active": true, "kinetic_energy": "S 85%"}, {"frequency_cm-1": 340, "symmetry": "A", "relative_intensity": 9, "raman_active": true, "kinetic_energy": "S 72%, Se 28%"}, {"frequency_cm-1": 359, "symmetry": "A", "relative_intensity": 7, "raman_active": true, "kinetic_energy": "S 77%, Se 23%"}, {"frequency_cm-1": 384, "symmetry": "A", "relative_intensity": 27, "raman_active": true, "kinetic_energy": "S 78%, Se 22%"}, {"frequency_cm-1": 413, "symmetry": "A", "relative_intensity": 2, "raman_active": true, "kinetic_energy": "S 99%", "motion": "stretches S–S"}, {"frequency_cm-1": 447, "symmetry": "A", "relative_intensity": 14, "raman_active": true, "kinetic_energy": "S 100%", "motion": "stretches S–S"}, {"frequency_cm-1": 471, "symmetry": "A", "relative_intensity": 5, "raman_active": true, "kinetic_energy": "S 100%", "motion": "stretches S–S"}, {"frequency_cm-1": 482, "symmetry": "A", "relative_intensity": 23, "raman_active": true, "kinetic_energy": "S 100%", "motion": "stretches S–S"}, {"frequency_cm-1": 492, "symmetry": "A", "relative_intensity": 2, "raman_active": true, "kinetic_energy": "S 100%", "motion": "stretches S–S"}]}, "structure": {"cell": {"a": 6.346, "b": 7.174, "c": 9.685, "alpha": 68.86, "beta": 75.93, "gamma": 78.93}, "sites": [["Sb", "1a", 0, 0, 0], ["Sb", "1a", 0.3281, 1.0603, 0.282], ["Se", "1a", 0.1411, 0.1868, 0.5939], ["Se", "1a", 0.8353, 0.6874, 0.5492], ["S", "1a", -0.0565, -0.0406, 0.7675], ["S", "1a", 0.3806, 0.0939, -0.1107], ["S", "1a", 0.5125, 0.9137, 0.0753], ["S", "1a", 0.3535, 0.7039, 0.4556], ["S", "1a", 0.5756, 0.4494, 0.2105], ["S", "1a", 0.4749, 0.6906, 0.6359], ["S", "1a", 0.5967, 0.447, -0.0062], ["S", "1a", 0.6552, 1.1477, 0.3288], ["S", "1a", 0.9225, 0.3727, -0.0781], ["S", "1a", 0.9187, 0.4301, 0.4647]], "relaxed_in": "r²SCAN+rVV10", "starting_structure": "a calculated one from the Alexandria database"}, "ground_state": {"method": "r²SCAN+rVV10", "program": "dft", "energy_above_hull_meV_per_atom": 106, "magnetic_order": "none"}, "notes_on_the_results": {"notes": ["The Born charges, as means over directions and each element's atoms, are 2.42 for Sb, 0.33 for Se and −0.55 for S. A line's dipole needn't follow from the mean Born charges, since their principal values run from 0.74 to 4.10 for Sb, from −0.67 to 1.39 for Se and from −2.21 to 1.07 for S.", "The remaining notes are on the crystal's structure and ground state.", "The crystal's relaxation moved far from the starting structure."]}, "run_times": {"this_property": ["r²SCAN+rVV10 finite-difference Γ-point phonons with their ground state (14 atoms, 48 k-points): 7.6 min on 16 vCPUs (AMD EPYC).", "r²SCAN DFPT permittivity and Born charges with their ground state (14 atoms, 48 k-points, further k-points of its own for the field's response): 5 s on one H100 GPU.", "Together these used 2.0 vCPU-hours and 5 s of an H100."]}}